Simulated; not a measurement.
{"formula": "Nd2O2Te", "space_group": "I4/mmm", "property": "Bader charges", "method": {"name": "r²SCAN, with Bader's analysis of the density", "program": "our DFT code", "known_error": "In our tests on ten compounds of lanthanides with 4f in the core, our DFT code's charge on the lanthanide was 0.03 to 0.08 e higher than VASP's, and no other element's differed by more."}, "notes": ["A Bader charge is not an oxidation state: in a salt it's usually smaller, and in an alloy it also counts how the atoms share the space.", "Our own script averages the atoms' charges, and gives any maximum of the density on a bond between two like atoms of a non-metal or metalloid to those atoms.", "The values leave out spin–orbit coupling.", "The remaining notes are on the crystal's structure and ground state.", "Nd is calculated as trivalent, with its 4f electrons held in the core, so their moment and levels are left out. Its PAW file is pslibrary's, regenerated with an added f projector that was set by agreement with VASP.", "The gap in r²SCAN is typically 20 to 30% too narrow, by our tests.", "With spin–orbit coupling a gap in r²SCAN is usually too narrow, so it needn't be nearer the real one than the gap without.", "The ground state's values with spin–orbit coupling are our DFT code's without it, plus the changes that VASP finds in r²SCAN, since our DFT code can't add it with our PAW files that hold 4f electrons in the core."], "caution": "The crystal's structure or ground state is in some doubt; see the notes after the results.", "values": {"mean_charges_e": {"Nd": 2.07, "O": -1.4, "Te": -1.35}, "mean_basin_volumes_Å3": {"Nd": 18.4, "O": 13.6, "Te": 42.8}}, "structure": {"cell": {"a": 4.061, "c": 12.943}, "sites": [["Nd", "4e", 0, 0, 0.34], ["O", "4d", 0, 0.5, 0.25], ["Te", "2a", 0, 0, 0]], "relaxed_in": "r²SCAN", "starting_structure": "a measured one from the Crystallography Open Database"}, "ground_state": {"method": "r²SCAN", "program": "our DFT code", "energy_above_hull_meV_per_atom": 0, "magnetic_order_without_4f_moments": "none"}, "notes_on_the_results": {"notes": ["The remaining notes are on the crystal's structure and ground state.", "The ground state's band edges weren't searched for again with spin–orbit coupling, so its gap with that may be too wide."]}, "run_times": {"this_property": ["Our DFT code, r²SCAN single point with Bader charges (5 atoms, 400 k-points): 7 s on 4 vCPUs (AMD EPYC)."]}}